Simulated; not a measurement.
{"material": "LuB12", "space_group": "Fm-3m (225)", "method": "Plane-wave PAW DFT in our DFT code, on a perfect, fully ordered crystal, which may really be disordered, or stable only at another pressure or temperature. The main method, r²SCAN, relaxed it at 0 K within its space group, and searched its primitive cell for a lower electronic or magnetic state. Its Fermi surface is in r²SCAN, PBEsol, LAK (the meta-GGA of Lebeda, Aschebrock and Kümmel), HSE06 and r²SCAN with spin–orbit coupling, all from that structure and any moments, with no further search. Spin–orbit coupling is left out unless it's named. The interpolated bands were cut into sheets at a row of energies, for a thermal mean at 295 K, and Chambers's formula was summed over the electrons' semiclassical orbits on them, without magnetic breakdown. Except in any section on phonons, the scattering isn't calculated. Every state is assumed to have either the same mean free path λ or the same relaxation time, whose size then cancels from the weak-field Hall coefficient.", "definitions": "The Hall tensor R is that of E = (R B) × J, and is negative for electrons. Its mean is a third of its trace. The Hall density is 1/|eR|, from that mean, and counts the carriers only for a single round pocket. ρλ is the resistivity times an equal path, and its mean is that of the mean conductivity. The Hall mobility is the size of the mean R over the mean resistivity, so in an anisotropic metal it mixes directions. It's left out where the anisotropy is extreme, or puts it above the mobility for every choice of axes. The ballistic conductance is per area of the named plane. x lies along a, y in the plane of a and b, and z at right angles to both.", "tests": "Our tests, as shares of a Hall tensor's largest component (or of 0.5e-10 m³/C, if that is more), for assumed scattering: in the main method, finer meshes and sheets moved about 4,000 metals' tensors at 0 K by a median 0.3%, about one in 100 by over 10%, and the worst by 56%. Our own sum over the triangles stands in for the orbits where the usual sheets failed, where ρλ differs over tenfold between directions, or where the tensors at 0 and 295 K lie very far apart. In PBEsol, VASP with BoltzTraP2 repeated 131 cells of up to 8 atoms within a median 2.5% for equal paths and 5% for equal times, though a tenth were over about 20% off, and the worst 73%. The finer settings moved the mean transverse magnetoresistance at 100 T nm by a median 0.3% of itself and up to 20%, where it's over 0.001%. HSE06's k-mesh is twice as coarse as the others', and neither it nor the phonons' meshes were tested.", "lab_check": "Our Hall coefficients missed their lab check, which was fixed beforehand for equal paths. In 15 nonmagnetic compounds at room temperature, two of them silicides and none an aluminide, the main method's differed from the measured ones by a median 59%, with one sign wrong, and 5 of 14 elements' signs were wrong too. For equal times the compounds' differed by 57%, with no sign wrong. With the phonons' own scattering they differed by 39%, with no sign wrong, in the 14 that gave a value. Most of the measurements are of films or were read off figures, and three doubtful ones were left out. Other studies of three of our worst misses, which we looked for only afterwards, differ from those used by up to tenfold and lie nearer to ours, so these figures may overstate our errors up to twofold.", "series": ["The B–Lu system: Hall coefficients", "Crystals in Fm-3m with 12 B and 1 X in the primitive cell: Hall coefficients"], "with_the_phonons'_scattering": "Its phonons weren't calculated, so its stability is unchecked too.", "Hall_coefficient_at_295_K_for_assumed_scattering_1e-10_m3_C": {"r²SCAN": {"equal_mean_free_paths": -4.66, "equal_relaxation_times": -4.45}, "PBEsol": {"equal_mean_free_paths": -4.66, "equal_relaxation_times": -4.45}, "LAK": {"equal_mean_free_paths": -4.65, "equal_relaxation_times": -4.45}, "HSE06": {"equal_mean_free_paths": -4.66, "equal_relaxation_times": -4.47}, "r²SCAN with spin–orbit coupling": {"equal_mean_free_paths": -4.66, "equal_relaxation_times": -4.45}}, "its_mean_for_equal_paths": {"sign": "All 5 methods with a value have it negative, though they share that assumption.", "range_across_methods_1e-10_m3_C": 0.01, "as_percent_of_their_mean_size": 0.21}, "from_that_mean": {"r²SCAN": {"sign": "as of electrons", "Hall_density_1e22_per_cm3": 1.34, "Hall_density_per_atom": 0.106, "Hall_mobility_for_each_nm_of_path_cm2_V_s": 2.53}, "PBEsol": {"sign": "as of electrons", "Hall_density_1e22_per_cm3": 1.34, "Hall_density_per_atom": 0.106, "Hall_mobility_for_each_nm_of_path_cm2_V_s": 2.54}, "LAK": {"sign": "as of electrons", "Hall_density_1e22_per_cm3": 1.34, "Hall_density_per_atom": 0.106, "Hall_mobility_for_each_nm_of_path_cm2_V_s": 2.53}, "HSE06": {"sign": "as of electrons", "Hall_density_1e22_per_cm3": 1.34, "Hall_density_per_atom": 0.106, "Hall_mobility_for_each_nm_of_path_cm2_V_s": 2.53}, "r²SCAN with spin–orbit coupling": {"sign": "as of electrons", "Hall_density_1e22_per_cm3": 1.34, "Hall_density_per_atom": 0.106, "Hall_mobility_for_each_nm_of_path_cm2_V_s": 2.53}}, "by_band_in_r²SCAN_for_equal_paths": {"about": "The bands near the Fermi level, upwards in energy, but for those with next to no part. Two that a screw axis sticks together on a face of the zone count as one.", "bands": [{"percent_of_the_conductivity": 59.2, "part_of_the_mean_Hall_coefficient_1e-10_m3_C": -0.726}, {"percent_of_the_conductivity": 40.8, "part_of_the_mean_Hall_coefficient_1e-10_m3_C": -3.93}]}, "magnetoresistance": {"about": "The rise of the resistivity in a field, in % and to no finer than 0.001, for equal paths. It depends only on the field times the path. A mean is over fields and currents along x, y and z. These values have no lab check.", "transverse_mean": {"r²SCAN": {"100 T nm": 0.32, "1000 T nm": 14.0}, "PBEsol": {"100 T nm": 0.33, "1000 T nm": 14.0}, "LAK": {"100 T nm": 0.32, "1000 T nm": 14.0}, "HSE06": {"100 T nm": 0.31, "1000 T nm": 14.0}, "r²SCAN with spin–orbit coupling": {"100 T nm": 0.31, "1000 T nm": 14.0}}, "longitudinal_mean": {"r²SCAN": {"100 T nm": 0.15, "1000 T nm": 5.3}, "PBEsol": {"100 T nm": 0.15, "1000 T nm": 5.2}, "LAK": {"100 T nm": 0.15, "1000 T nm": 5.3}, "HSE06": {"100 T nm": 0.15, "1000 T nm": 5.3}, "r²SCAN with spin–orbit coupling": {"100 T nm": 0.14, "1000 T nm": 5.1}}}, "Fermi_surface": {"r²SCAN": {"rho_lambda_1e-16_ohm_m2": 18.4, "mean_speed_1e5_m_s": 11.2, "ballistic_conductance_1e15_S_m2": {"(001)": 0.363, "(110)": 0.414, "(111)": 0.424}}, "PBEsol": {"rho_lambda_1e-16_ohm_m2": 18.4, "mean_speed_1e5_m_s": 10.6, "ballistic_conductance_1e15_S_m2": {"(001)": 0.362, "(110)": 0.414, "(111)": 0.425}}, "LAK": {"rho_lambda_1e-16_ohm_m2": 18.4, "mean_speed_1e5_m_s": 11.3, "ballistic_conductance_1e15_S_m2": {"(001)": 0.363, "(110)": 0.413, "(111)": 0.423}}, "HSE06": {"rho_lambda_1e-16_ohm_m2": 18.4, "mean_speed_1e5_m_s": 12.3, "ballistic_conductance_1e15_S_m2": {"(001)": 0.364, "(110)": 0.414, "(111)": 0.423}}, "r²SCAN with spin–orbit coupling": {"rho_lambda_1e-16_ohm_m2": 18.4, "mean_speed_1e5_m_s": 11.2, "ballistic_conductance_1e15_S_m2": {"(001)": 0.362, "(110)": 0.413, "(111)": 0.424}}}, "at_0_K": {"Hall_coefficient_1e-10_m3_C": {"r²SCAN": {"equal_mean_free_paths": -4.66, "equal_relaxation_times": -4.45}}, "largest_change_of_a_component_with_finer_meshes_and_sheets_in_r²SCAN": {"equal_mean_free_paths": {"1e-10_m3_C": 0.003, "percent_of_the_largest_component": 0.1}, "equal_relaxation_times": {"1e-10_m3_C": 0.003, "percent_of_the_largest_component": 0.1}}}, "copper_calculated_likewise": {"Hall_coefficient_at_295_K_1e-10_m3_C": {"with_the_phonons'_scattering": {"r²SCAN": -0.399, "PBEsol": -0.389, "RPBE": -0.477}, "equal_mean_free_paths": {"r²SCAN": -0.357, "PBEsol": -0.358, "LAK": -0.35, "HSE06": -0.375}, "equal_relaxation_times": {"r²SCAN": -0.452, "PBEsol": -0.453, "LAK": -0.444, "HSE06": -0.472}}, "transverse_magnetoresistance_at_100_T_nm_percent": {"r²SCAN": 0.027, "PBEsol": 0.027, "LAK": 0.027, "HSE06": 0.028}}, "structure_in_r²SCAN": {"conventional_cell": {"lengths_A": [7.4419, 7.4419, 7.4419], "angles_deg": [90.0, 90.0, 90.0]}, "primitive_vectors_A": [[0.0, 3.7209, 3.7209], [3.7209, 0.0, 3.7209], [3.7209, 3.7209, 0.0]], "fractional_sites": [["Lu", 0.0, 0.0, 0.0], ["B", 0.8383, 0.5, 0.5], ["B", 0.5, 0.8383, 0.1617], ["B", 0.5, 0.1617, 0.8383], ["B", 0.1617, 0.5, 0.5], ["B", 0.5, 0.8383, 0.5], ["B", 0.1617, 0.5, 0.8383], ["B", 0.8383, 0.5, 0.1617], ["B", 0.5, 0.1617, 0.5], ["B", 0.5, 0.5, 0.8383], ["B", 0.8383, 0.1617, 0.5], ["B", 0.1617, 0.8383, 0.5], ["B", 0.5, 0.5, 0.1617]]}, "run_times": ["r²SCAN relaxation of the crystal, with a search for lower electronic states, in our DFT code (13 atoms): 20 s on 32 vCPUs (AMD EPYC).", "r²SCAN Fermi sheets at 295 K, with their orbits in a magnetic field, in our DFT code (13 atoms): 169 s on 16 vCPUs (Intel Xeon).", "r²SCAN Fermi sheets at 0 K, with their orbits in a magnetic field, in our DFT code, 2 runs (13 atoms): 18 to 58 s each on 16 vCPUs (Intel Xeon).", "PBEsol Fermi sheets at 295 K, with their orbits in a magnetic field, in our DFT code (13 atoms): 49 s on 16 vCPUs (Intel Xeon).", "LAK Fermi sheets at 295 K, with their orbits in a magnetic field, in our DFT code (13 atoms): 30 s on 16 vCPUs (AMD EPYC).", "HSE06 Fermi sheets at 295 K, with their orbits in a magnetic field, in our DFT code (13 atoms): 35 s on 16 vCPUs (AMD EPYC).", "r²SCAN with spin–orbit coupling Fermi sheets at 295 K, with their orbits in a magnetic field, in our DFT code (13 atoms): 50 s on 16 vCPUs (AMD EPYC)."]}